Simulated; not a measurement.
{"formula": "SrPd6Si4", "space_group": "P-6m2", "property": "relaxed structure and formation energy", "method": {"name": "r²SCAN", "program": "dft", "known_error": "On alloys and other crystals with few anions or none in our tests, it missed measured formation enthalpies by 0.05 eV per atom and volumes by 1.5% on average. Its competing phases and elements may have used one too. Put on one zero, their energies agreed within 0.13 meV per atom in nine of ten, but about one magnetic run in fifty ended in another state."}, "notes": ["A learned potential took the relaxation's first steps, and DFT finished it. No distortion of lower symmetry was looked for, except any that an order of spins or orbitals brings, so the crystal may be unstable against one.", "The hull is built from a list of measured and predicted phases of these elements, in the same method. Most of those were relaxed by a learned potential and then loosely by DFT, which in a few left the potential's cell as it was.", "In our tests the cohesive energies of 22 transition metals missed by 0.4 eV per atom on average, and a compound carries its elements' errors in proportion.", "The states at the Fermi level are averaged over about 0.1 eV.", "A label such as Pd1 counts that element's sites, in the structure's order.", "The formation energy is relative to fcc Sr (ferromagnetic in r²SCAN, unlike the real metal; the moments lower that metal by about 8 meV per Sr atom), fcc Pd (ferromagnetic in r²SCAN, unlike the real metal; the moments lower that metal by about 10 meV per Pd atom) and diamond Si.", "Our list of phases has no other structure of this formula, so none was compared."], "values": {"formation_energy_eV_per_atom": -0.714, "energy_above_hull_meV_per_atom": 5, "cohesive_energy_eV_per_atom": 4.81, "band_gap_eV": 0.0, "states_at_fermi_level_per_eV_per_atom": 0.33, "unenhanced_sommerfeld_coefficient_mJ_per_K2_per_mol_of_atoms": 0.79, "density_g_per_cm3": 8.05, "volume_Å3_per_atom": 15.72, "magnetic_order": "none", "dimensions_of_bonding": 3, "is_polar": false, "nearest_neighbours_Å": {"Pd–Si": 2.44, "Sr–Pd": 3.17}, "neighbours": {"Sr": "12 Pd (6 at 3.17 and 6 at 3.55 Å) and 6 Si at 3.18 Å", "Pd1": "5 Si (1 at 2.44 and 4 at 2.57 Å), 6 Pd (2 at 2.83 and 4 at 2.94 Å) and 2 Sr at 3.55 Å", "Pd2": "4 Si (2 at 2.47 and 2 at 2.58 Å), 6 Pd (2 at 2.81 and 4 at 2.94 Å) and 2 Sr at 3.17 Å", "Si1": "9 Pd (3 at 2.44 and 6 at 2.58 Å)", "Si2": "6 Pd (2 at 2.47 and 4 at 2.57 Å), 2 Si at 2.78 Å and 2 Sr at 3.18 Å"}, "lowest_mixture_of_other_formulas": [{"formula": "Pd2Si", "space_group": "P-62m", "share_of_atoms": 0.545, "formation_energy_eV_per_atom": -0.683, "structure_is_from": "the Materials Project"}, {"formula": "SrPd2Si2", "space_group": "I4/mmm", "share_of_atoms": 0.455, "formation_energy_eV_per_atom": -0.763, "structure_is_from": "the Materials Project"}], "energy_above_that_mixture_meV_per_atom": 5}, "structure": {"cell": {"a": 7.063, "c": 4.004}, "sites": [["Sr", "1a", 0, 0, 0], ["Pd", "3j", 0.533, 0.467, 0], ["Pd", "3k", 0.2008, 0.7992, 0.5], ["Si", "1c", "1/3", "2/3", 0], ["Si", "3k", 0.7977, 0.2023, 0.5]], "relaxed_in": "r²SCAN", "before_relaxation": {"source": "a calculated one from the Alexandria database", "space_group": "P-6m2", "cell": {"a": 7.187, "c": 3.95}, "sites": [["Sr", "1a", 0, 0, 0], ["Pd", "3j", 0.5339, 0.4661, 0], ["Pd", "3k", 0.2007, 0.7993, 0.5], ["Si", "1c", "1/3", "2/3", 0], ["Si", "3k", 0.8017, 0.1983, 0.5]]}}, "notes_on_the_results": {"notes": ["The relaxed crystal is itself among the listed phases, one from Alexandria.", "No lower state came from starting with parallel spins."]}, "run_times": {"relaxation_and_ground_state": ["The learned potential PET-MAD, first guess at the structure, which DFT may not use (11 atoms): 14 s on 4 vCPUs (Intel Xeon).", "r²SCAN single point, 5 runs (11 atoms): from 14 s (225 k-points, light settings) to 27 s (225 k-points, spin-polarised, light settings) on 4 vCPUs (AMD EPYC), summing to 1.8 min.", "r²SCAN relaxation, 2 runs (11 atoms): 13 s (270 k-points, 6 steps) and 18 s (588 k-points, 5 steps) on 16 vCPUs (AMD EPYC).", "r²SCAN single point with band energies (11 atoms, 360 k-points, bands at 134 k-points): 16 s on 16 vCPUs (AMD EPYC).", "Together these used 21 vCPU-minutes."]}}